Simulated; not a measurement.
{"formula": "UNI", "space_group": "P4/nmm", "property": "band gap", "method": {"name": "HSE06, without phonons or spin–orbit coupling", "program": "dft", "known_error": "We have no test on such magnets, and in our tests on four magnetic dioxides of actinides HSE06 missed the measured gap by 0.3 eV on average."}, "notes": ["HSE06 with spin–orbit coupling isn't set up here for magnets.", "Spin–orbit coupling, which is left out, splits a partly filled f shell, and may change this gap markedly.", "The remaining notes are on the crystal's structure and ground state.", "A partly filled 5f shell has several states in r²SCAN, and a calculation can end in one that is up to 0.1 eV per atom above the lowest, with another gap and another ranking of the magnetic orders. In our tests against measurement, r²SCAN bound U₂N₃ too strongly, by 0.12 to 0.15 eV per atom, though it had UN's formation energy right.", "The ground state's moments on uranium are the spins alone, without the orbital moments that spin–orbit coupling brings. The real moments on uranium, and their order, may be quite different, or they may vanish.", "r²SCAN+rVV10 can give a metal moments that are too large, or that the real one lacks, and can choose the wrong order."], "caution": "Some of these results are doubtful; see the notes after them.", "values": {"band_gap_eV": 1.26, "gap_type": "direct", "valence_top_at": "Γ", "conduction_bottom_at": "Γ", "least_direct_gap_eV": 1.26, "band_gap_with_spin_orbit_eV": null}, "structure": {"origin_choice": 2, "cell": {"a": 3.909, "c": 9.418}, "sites": [["U", "2c", 0.25, 0.25, 0.1218], ["N", "2a", 0.75, 0.25, 0], ["I", "2c", 0.25, 0.25, 0.669]], "relaxed_in": "r²SCAN+rVV10", "starting_structure": "a measured one from the Crystallography Open Database"}, "ground_state": {"method": "r²SCAN+rVV10", "program": "dft", "energy_above_hull_meV_per_atom": 0, "band_gap_eV": 0.0, "band_gap_with_spin_orbit_eV": 0.0, "magnetic_order": "ferromagnetic", "kind_of_order_is_decided_in_this_method": false}, "notes_on_the_results": {"notes": ["Both edges belong to the majority spin.", "HSE06's state is the lower of two that were found with the d or f orbitals filled differently, by 18 meV per atom.", "The structure was relaxed as a metal's, since r²SCAN+rVV10 leaves it no gap.", "The remaining notes are on the crystal's structure and ground state.", "The magnetic order is undecided, since the lowest states are too close to rank with confidence.", "r²SCAN puts the filled 5f levels of uranium too high and the empty ones too low, which can close a gap, and then makes its magnetic order unreliable. Such salts are usually insulators, so the real crystal may well have a gap.", "Spin–orbit coupling takes the ground state's density of states at the Fermi level from 0.48 to 0.37 per eV per atom."]}, "run_times": {"this_property": ["HSE06 single point with band energies, 2 runs (6 atoms, 147 k-points, bands at 8 k-points, spin-polarised): 3.6 to 3.8 min each on 16 vCPUs (AMD EPYC).", "PBEsol+U single point, 6 runs (6 atoms, 16 k-points, spin-polarised): 6 to 33 s each on 4 vCPUs (AMD EPYC), summing to 2.3 min.", "PBEsol+U search for the lowest filling of the orbitals (6 atoms, 16 k-points, spin-polarised, light settings): 41 s on 4 vCPUs (AMD EPYC).", "Together these used 2.2 vCPU-hours."]}}